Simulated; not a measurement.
{"material": "K(110) on B-ended ScB₂(0001) (aluminium diboride structure)", "family": "metal films on borides", "design": {"metal": "K(110)", "substrate": "ScB2(0001):B"}, "interface": "K(110) on B-ended ScB₂(0001) (aluminium diboride structure)", "metal_structure": "bcc", "model": "A clean film on a clean face, at 0 K. It is strained to a common cell with at least six of its atoms to a layer, and never to a smaller one or a multiple of that, even where the two lattices match, so it usually meets the face at many different sites. The work of adhesion is the work to part them, or twice the metal's surface energy if that is less. The contact angle follows from it by the Young–Dupré equation.", "method": "r²SCAN+rVV10 with PAW at 450 eV, in the DFT code. The learned potential PET-MAD searched for the face's reconstruction and the film's placing, and DFT relaxed the lowest that it found, with the ceramic's lower half held and the film's outer layers rigid. There is no dipole correction. Each material's crystal and surface energy, and an insulator's band edges, were calculated once beforehand, and aren't among this design's timed runs.", "check_against_measurements": {"summary": "The work of adhesion was compared with published wetting, mostly read at second hand (Samsonov 1973, Passerone 2006 and 2007, and others). Nearly all is of liquid drops, whose works were divided by 0.78, the median ratio of the liquids' measured tensions to the calculated surface energies. On 18 pairs, changes were 1.21 J/m² off, against 1.36 for predicting none. All 18 were calculated to wet fully, though 13 were measured at over 90°, perhaps on oxidised faces. Each value is then twice the metal's surface energy, whatever the substrate. With one disputed pair, Cu on TiB₂, the method is no better than predicting no change. The height is unchecked. Those pairs are all on TiB₂, ZrB₂ and HfB₂, so the other borides are unchecked, as are films of Sb, Bi and compounds.", "properties": {"work of adhesion": {"bar": "missed, with an error in a change of 1.21 J/m² where at most 0.45 was allowed, and 55% of signs right where 80% were needed", "least_change_taken_as_resolved": "1.3 J/m²"}}}, "known_limit": "The work to part is the strained film's, while the metal's surface energy is the unstrained one. The contact angle, the cap on the work of adhesion and any interface energy therefore mix the two, and may be biased where the strain changes the film's area by over 5%, as it does in this cell. The size of that bias wasn't calculated.", "warnings": ["This face's ending names its highest atoms, or an ionic crystal's highest cation, which needn't make up its whole outer plane."], "caution": "Some of these results are doubtful; see the notes after them.", "work_of_adhesion_J_per_m2": 0.26, "work_to_part_J_per_m2": 1.73, "work_to_part_before_sides_relax_J_per_m2": 1.84, "work_to_part_by_PET_MAD_J_per_m2": 1.67, "given_back_as_sides_relax_J_per_m2": {"film": 0.06, "ceramic": 0.04}, "contact_angle_degrees": 0, "metal_surface_energy_J_per_m2": 0.13, "ceramic_surface_energy_mean_of_both_faces_J_per_m2": 3.67, "first_layer_above_highest_ceramic_atom_angstrom": 2.41, "first_layer_to_nearest_ceramic_atom": {"K–B": {"least_angstrom": 2.85, "mean_angstrom": 2.88, "film_atoms": 6, "film_atoms_near_the_least": 6, "near_means_within_angstrom": 0.35}, "K–Sc": {"least_angstrom": 4.14, "mean_angstrom": 4.18, "film_atoms": 6, "film_atoms_near_the_least": 6, "near_means_within_angstrom": 0.35}}, "in_the_top_angstrom_of_a_cell_of_the_bare_face": "2 B", "area_angstrom2": 111.0, "film_principal_strains": [-0.0021, -0.0675], "angle_as_laid_between_film_shortest_in_plane_bond_and_face_shortest_repeat_degrees": 12.2, "k_mesh": [3, 2, 1], "crystals": ["ScB₂ is indexed in P6/mmm, with a = 3.139 Å, c = 3.518 Å, as DFT relaxed it. It started from the Crystallography Open Database's entry 1510831, which PET-MAD relaxed first."], "structure_relaxed_by_PET_MAD": {"cell_angstrom": [[6.279, 5.438, 0.0], [-10.988, 8.156, 0.0], [0.0, 0.0, 33.903]], "elements": ["B", "B", "B", "B", "B", "B", "B", "B", "B", "B", "B", "B", "B", "B", "B", "B", "B", "B", "B", "B", "B", "B", "B", "B", "B", "B", "Sc", "Sc", "Sc", "Sc", "Sc", "Sc", "Sc", "Sc", "Sc", "Sc", "Sc", "Sc", "Sc", "B", "B", "B", "B", "B", "B", "B", "B", "B", "B", "B", "B", "B", "B", "B", "B", "B", "B", "B", "B", "B", "B", "B", "B", "B", "B", "Sc", "Sc", "Sc", "Sc", "Sc", "Sc", "Sc", "Sc", "Sc", "Sc", "Sc", "Sc", "Sc", "B", "B", "B", "B", "B", "B", "B", "B", "B", "B", "B", "B", "B", "B", "B", "B", "B", "B", "B", "B", "B", "B", "B", "B", "B", "B", "Sc", "Sc", "Sc", "Sc", "Sc", "Sc", "Sc", "Sc", "Sc", "Sc", "Sc", "Sc", "Sc", "K", "K", "K", "K", "K", "K", "K", "K", "K", "K", "K", "K", "K", "K", "K", "K", "K", "K", "K", "K", "K", "K", "K", "K"], "positions_angstrom": [[-7.862, 6.355, 14.23], [-6.297, 9.067, 14.236], [-0.006, 9.054, 14.281], [-4.712, 6.346, 14.341], [-3.133, 9.064, 14.257], [-3.13, 3.619, 14.279], [-1.556, 6.351, 14.226], [4.702, 6.347, 14.25], [-0.006, 3.627, 14.256], [1.571, 6.324, 14.214], [-4.713, 11.763, 14.223], [-9.418, 9.062, 14.272], [3.153, 3.633, 14.224], [-6.29, 7.256, 14.281], [-4.714, 9.987, 14.216], [-4.71, 4.525, 14.337], [-3.139, 7.258, 14.285], [-1.583, 9.958, 14.228], [-1.559, 4.521, 14.235], [-0.011, 7.245, 14.251], [-0.002, 1.814, 14.271], [1.57, 4.548, 14.225], [3.155, 7.245, 14.234], [-9.414, 7.246, 14.255], [-7.845, 9.966, 14.257], [4.692, 4.523, 14.222], [-7.852, 8.158, 12.57], [-6.284, 10.869, 12.56], [-6.271, 5.436, 12.602], [-4.712, 8.15, 12.596], [-3.134, 10.875, 12.568], [-3.15, 5.44, 12.604], [-1.572, 8.156, 12.571], [-1.568, 2.719, 12.569], [-0.006, 5.436, 12.565], [1.57, 8.162, 12.595], [-0.0, -0.001, 12.589], [1.569, 2.719, 12.588], [3.143, 5.443, 12.56], [-7.844, 6.341, 10.762], [-6.277, 9.057, 10.76], [0.003, 9.062, 10.763], [-4.708, 6.34, 10.764], [-3.14, 9.058, 10.761], [-3.14, 3.626, 10.762], [-1.572, 6.342, 10.763], [4.712, 6.343, 10.757], [0.001, 3.622, 10.758], [1.57, 6.344, 10.759], [-4.707, 11.78, 10.758], [-9.418, 9.061, 10.757], [3.139, 3.622, 10.756], [-6.277, 7.246, 10.762], [-4.708, 9.965, 10.76], [-4.709, 4.53, 10.764], [-3.142, 7.247, 10.764], [-1.567, 9.967, 10.763], [-1.573, 4.53, 10.763], [0.001, 7.251, 10.761], [0.001, 1.81, 10.757], [1.569, 4.529, 10.757], [3.139, 7.252, 10.76], [-9.418, 7.249, 10.759], [-7.85, 9.966, 10.758], [4.711, 4.53, 10.756], [-7.849, 8.156, 9.002], [-6.279, 10.875, 9.002], [-6.279, 5.438, 9.002], [-4.709, 8.156, 9.002], [-3.139, 10.875, 9.002], [-3.139, 5.438, 9.002], [-1.57, 8.156, 9.002], [-1.57, 2.719, 9.002], [-0.0, 5.438, 9.002], [1.57, 8.156, 9.002], [0.0, 0.0, 9.002], [1.57, 2.719, 9.002], [3.139, 5.438, 9.002], [-7.848, 6.344, 7.219], [-6.278, 9.063, 7.219], [0.0, 9.063, 7.219], [-4.709, 6.344, 7.219], [-3.139, 9.063, 7.219], [-3.139, 3.625, 7.219], [-1.569, 6.344, 7.219], [4.709, 6.344, 7.219], [0.0, 3.625, 7.219], [1.57, 6.344, 7.219], [-4.709, 11.782, 7.219], [-9.418, 9.063, 7.219], [3.14, 3.625, 7.219], [-6.28, 7.25, 7.218], [-4.71, 9.969, 7.218], [-4.71, 4.531, 7.218], [-3.14, 7.25, 7.218], [-1.57, 9.969, 7.218], [-1.57, 4.531, 7.218], [-0.001, 7.25, 7.218], [-0.001, 1.812, 7.218], [1.569, 4.531, 7.218], [3.139, 7.25, 7.218], [-9.419, 7.25, 7.218], [-7.849, 9.969, 7.218], [4.708, 4.531, 7.218], [-7.849, 8.156, 5.5], [-6.279, 10.875, 5.5], [-6.279, 5.437, 5.5], [-4.709, 8.156, 5.5], [-3.139, 10.875, 5.5], [-3.139, 5.437, 5.5], [-1.57, 8.156, 5.5], [-1.57, 2.718, 5.5], [-0.0, 5.437, 5.5], [1.57, 8.156, 5.5], [-4.709, 13.594, 5.5], [1.57, 2.718, 5.5], [3.139, 5.437, 5.5], [-4.875, 13.361, 16.647], [1.387, 14.11, 16.728], [-9.294, 15.88, 16.684], [-2.987, 16.581, 16.68], [-11.654, 18.984, 16.745], [-7.189, 19.116, 16.762], [-2.112, 13.248, 20.637], [-2.99, 8.946, 20.828], [-5.954, 15.886, 20.595], [-6.67, 11.619, 20.792], [-9.476, 18.646, 20.89], [-10.472, 14.272, 20.826], [-4.443, 12.275, 24.655], [0.528, 13.634, 24.655], [-8.106, 14.993, 24.655], [-3.135, 16.353, 24.655], [-11.768, 17.712, 24.655], [-6.798, 19.072, 24.655], [-1.958, 12.954, 28.403], [-3.266, 8.876, 28.403], [-5.62, 15.673, 28.403], [-6.928, 11.595, 28.403], [-9.283, 18.392, 28.403], [-10.591, 14.314, 28.403]]}, "structure_relaxed_by_DFT": {"cell_angstrom": [[6.279, 5.438, 0.0], [-10.988, 8.156, 0.0], [0.0, 0.0, 33.903]], "elements": ["B", "B", "B", "B", "B", "B", "B", "B", "B", "B", "B", "B", "B", "B", "B", "B", "B", "B", "B", "B", "B", "B", "B", "B", "B", "B", "Sc", "Sc", "Sc", "Sc", "Sc", "Sc", "Sc", "Sc", "Sc", "Sc", "Sc", "Sc", "Sc", "B", "B", "B", "B", "B", "B", "B", "B", "B", "B", "B", "B", "B", "B", "B", "B", "B", "B", "B", "B", "B", "B", "B", "B", "B", "B", "Sc", "Sc", "Sc", "Sc", "Sc", "Sc", "Sc", "Sc", "Sc", "Sc", "Sc", "Sc", "Sc", "B", "B", "B", "B", "B", "B", "B", "B", "B", "B", "B", "B", "B", "B", "B", "B", "B", "B", "B", "B", "B", "B", "B", "B", "B", "B", "Sc", "Sc", "Sc", "Sc", "Sc", "Sc", "Sc", "Sc", "Sc", "Sc", "Sc", "Sc", "Sc", "K", "K", "K", "K", "K", "K", "K", "K", "K", "K", "K", "K", "K", "K", "K", "K", "K", "K", "K", "K", "K", "K", "K", "K"], "positions_angstrom": [[-7.851, 6.349, 14.181], [-6.276, 9.076, 14.186], [0.006, 9.057, 14.241], [-4.703, 6.36, 14.295], [-3.133, 9.073, 14.206], [-3.127, 3.622, 14.235], [-1.554, 6.347, 14.181], [4.711, 6.342, 14.214], [0.009, 3.634, 14.215], [1.58, 6.338, 14.168], [-4.703, 11.779, 14.185], [-9.414, 9.067, 14.237], [3.149, 3.629, 14.187], [-6.296, 7.255, 14.229], [-4.723, 9.976, 14.168], [-4.72, 4.52, 14.301], [-3.15, 7.257, 14.242], [-1.589, 9.966, 14.179], [-1.571, 4.527, 14.184], [-0.011, 7.241, 14.206], [-0.008, 1.809, 14.237], [1.559, 4.534, 14.186], [3.131, 7.238, 14.19], [-9.431, 7.241, 14.215], [-7.854, 9.972, 14.214], [4.696, 4.527, 14.187], [-7.854, 8.16, 12.555], [-6.282, 10.879, 12.535], [-6.269, 5.436, 12.572], [-4.712, 8.15, 12.555], [-3.142, 10.877, 12.535], [-3.152, 5.439, 12.573], [-1.571, 8.156, 12.549], [-1.569, 2.716, 12.557], [-0.002, 5.437, 12.536], [1.569, 8.164, 12.557], [0.001, 0.005, 12.552], [1.565, 2.714, 12.552], [3.14, 5.435, 12.536], [-7.846, 6.345, 10.748], [-6.279, 9.062, 10.746], [0.0, 9.064, 10.75], [-4.71, 6.344, 10.754], [-3.14, 9.062, 10.745], [-3.14, 3.627, 10.75], [-1.573, 6.344, 10.749], [4.71, 6.346, 10.745], [-0.001, 3.624, 10.746], [1.57, 6.346, 10.744], [-4.71, 11.783, 10.741], [-9.419, 9.064, 10.745], [3.138, 3.625, 10.741], [-6.28, 7.248, 10.75], [-4.711, 9.967, 10.743], [-4.71, 4.531, 10.754], [-3.141, 7.248, 10.75], [-1.569, 9.969, 10.749], [-1.574, 4.53, 10.749], [-0.001, 7.251, 10.746], [-0.001, 1.812, 10.745], [1.568, 4.53, 10.741], [3.138, 7.252, 10.746], [-9.419, 7.251, 10.744], [-7.851, 9.968, 10.744], [4.709, 4.532, 10.741], [-7.849, 8.156, 9.002], [-6.279, 10.875, 9.002], [-6.279, 5.438, 9.002], [-4.709, 8.156, 9.002], [-3.139, 10.875, 9.002], [-3.139, 5.438, 9.002], [-1.57, 8.156, 9.002], [-1.57, 2.719, 9.002], [0.0, 5.438, 9.002], [1.57, 8.156, 9.002], [0.0, 0.0, 9.002], [1.57, 2.719, 9.002], [3.139, 5.438, 9.002], [-7.848, 6.344, 7.219], [-6.278, 9.063, 7.219], [0.0, 9.063, 7.219], [-4.709, 6.344, 7.219], [-3.139, 9.063, 7.219], [-3.139, 3.625, 7.219], [-1.569, 6.344, 7.219], [4.709, 6.344, 7.219], [0.0, 3.625, 7.219], [1.57, 6.344, 7.219], [-4.709, 11.782, 7.219], [-9.418, 9.063, 7.219], [3.14, 3.625, 7.219], [-6.28, 7.25, 7.218], [-4.71, 9.969, 7.218], [-4.71, 4.531, 7.218], [-3.14, 7.25, 7.218], [-1.57, 9.969, 7.218], [-1.57, 4.531, 7.218], [-0.001, 7.25, 7.218], [-0.001, 1.812, 7.218], [1.569, 4.531, 7.218], [3.139, 7.25, 7.218], [-9.419, 7.25, 7.218], [-7.849, 9.969, 7.218], [4.708, 4.531, 7.218], [-7.849, 8.156, 5.5], [-6.279, 10.875, 5.5], [-6.279, 5.437, 5.5], [-4.709, 8.156, 5.5], [-3.139, 10.875, 5.5], [-3.139, 5.437, 5.5], [-1.57, 8.156, 5.5], [-1.57, 2.718, 5.5], [0.0, 5.437, 5.5], [1.57, 8.156, 5.5], [-4.709, 13.594, 5.5], [1.57, 2.718, 5.5], [3.139, 5.437, 5.5], [-4.884, 13.34, 16.676], [1.433, 14.11, 16.708], [-9.31, 15.79, 16.71], [-2.961, 16.567, 16.683], [-11.621, 18.986, 16.729], [-7.215, 19.069, 16.738], [-2.099, 13.192, 20.706], [-3.052, 8.941, 20.847], [-5.862, 15.874, 20.688], [-6.754, 11.626, 20.83], [-9.433, 18.621, 20.924], [-10.482, 14.317, 20.868], [-4.44, 12.279, 24.663], [0.531, 13.639, 24.663], [-8.102, 14.998, 24.663], [-3.132, 16.358, 24.663], [-11.765, 17.717, 24.663], [-6.794, 19.076, 24.663], [-1.954, 12.959, 28.412], [-3.262, 8.881, 28.412], [-5.617, 15.678, 28.412], [-6.925, 11.6, 28.412], [-9.28, 18.397, 28.412], [-10.588, 14.319, 28.412]]}, "work_of_adhesion_is_capped": "The calculated work to part is larger than the metal's own work of cohesion, so the work of adhesion is the latter. The work to part is the interface's, and a margin of under about 0.1 J/m² doesn't settle which would break first.", "notes_on_the_results": {"warnings": ["The first layer's atoms have moved sideways against one another by 0.8 Å in rms, so that layer has turned or rearranged under the rest of the film, and the results are for that structure. In PET-MAD this placing takes 1.67 J/m² to part, against a median of 1.67 for all 16."]}, "run_times": ["search of a film's placings with PET-MAD (141 atoms): 108 s on 16 vCPUs (AMD EPYC).", "r²SCAN+rVV10 relaxation of a slab, 5 runs (24 to 141 atoms): 27 to 696 s each on 16 vCPUs (Intel Xeon)."]}